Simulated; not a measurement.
{"formula": "C12H8N2O4S2", "space_group": "C2/c", "property": "effective masses", "method": {"name": "r²SCAN+rVV10 without spin–orbit coupling or phonons, as the bare bands' conductivity masses, averaged over each edge's carriers at 300 K", "program": "The DFT code and BoltzTraP2 26.3.1"}, "notes": ["A carrier's mass is the harmonic mean over directions.", "The distance to the next band is the least at one k-point, among the states within 0.1 eV of the edge.", "A density-of-states mass gives the effective density of states at 300 K, and can lie under the conductivity mass where a band isn't parabolic.", "Values are capped at 50 mₑ. A heavier mass is only rough, and the interpolation's noise can make it far too light.", "Coordinates of k are in the reciprocal axes of the conventional cell.", "The remaining notes are on the crystal's structure and ground state.", "In a crystal of molecules, the gap in r²SCAN+rVV10 was typically 35 to 45% narrower than by G₀W₀ in our tests."], "values": {"electron_mass_mₑ": 11, "electron_masses_by_direction_mₑ": {"at 10° from [101]": 5.2, "at 22° from [10−1]": 15, "along b": "over 50"}, "electron_density_of_states_mass_mₑ": 13, "effective_density_of_conduction_states_at_300_K_per_cm3": 1.2e+21, "conduction_bottom_at": "Γ", "distance_to_the_next_conduction_band_eV": 0.0, "hole_mass_mₑ": 14, "hole_masses_by_direction_mₑ": {"at 12° from [101]": 11, "at 20° from [10−1]": 14, "along b": 18}, "hole_density_of_states_mass_mₑ": 12, "effective_density_of_valence_states_at_300_K_per_cm3": 1e+21, "valence_top_at": "near k = (0.36, 0, −0.08)", "distance_to_the_next_valence_band_eV": 0.0}, "structure": {"cell": {"a": 6.886, "b": 14.145, "c": 12.565, "beta": 93.81}, "sites": [["C", "8f", 0.0045, 0.2261, 0.0091], ["C", "8f", 0.0348, 0.2188, 0.6014], ["C", "8f", 0.0655, 0.158, 0.4246], ["C", "8f", 0.1462, 0.144, 0.645], ["C", "8f", 0.1739, 0.0834, 0.4693], ["C", "8f", 0.2154, 0.0755, 0.5787], ["H", "8f", 0.0371, 0.1619, 0.3391], ["H", "8f", 0.0865, 0.2856, 0.0428], ["H", "8f", 0.1792, 0.1384, 0.7302], ["H", "8f", 0.2001, 0.4833, 0.3885], ["O", "8f", 0.1791, 0.4404, 0.0607], ["O", "8f", 0.2239, 0.0251, 0.3022], ["N", "8f", 0.2444, 0.0117, 0.399], ["S", "8f", 0.0747, 0.3065, 0.8224]], "relaxed_in": "r²SCAN+rVV10", "starting_structure": "a measured one from the Crystallography Open Database"}, "ground_state": {"method": "r²SCAN+rVV10", "program": "dft", "energy_above_hull_meV_per_atom": 454, "magnetic_order": "none"}, "notes_on_the_results": {"notes": ["Electrons, whose edge lies at Γ: 5.17 mₑ at 10° from [101], 14.6 at 22° from [10−1] and 69 along b, with a harmonic mean of 10.9. Their density-of-states mass, with all bands and valleys, is 12.9 mₑ. At the edge's own wavevector, the next band lies 0.18 eV higher. Among the states within 0.1 eV of the edge, that vertical distance falls to zero."], "on_the_method": {"known_error": "We have no test on crystals of molecules or on bands as narrow as its electrons' and holes', whose masses depend strongly on the functional, and whose real carriers often hop as small polarons."}}, "run_times": {"this_property": ["r²SCAN+rVV10 single point with band energies, 6 runs (56 atoms, 16 k-points): from 7 s (bands at 1 k-point) to 88 s (bands at 320 k-points) on 16 vCPUs, summing to 3.5 min.", "BoltzTraP2, band interpolation and Boltzmann transport (56 atoms, 8 bands, 325 irreducible k-points): 6 s on 4 vCPUs (AMD EPYC).", "Together these used 57 vCPU-minutes."]}}